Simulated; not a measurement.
{"formula": "C6H4AgNO2", "space_group": "P2_1/c", "property": "refractive index and optical absorption", "method": {"name": "r²SCAN+rVV10 by independent particles, moved to HSE06's gap, without excitons, local fields, phonons or spin–orbit coupling", "program": "dft", "known_error": "In our tests on 54 crystals with direct gaps over 1.2 eV, it missed the refractive index measured below the gap by 3% on average, while Abbe numbers were about a quarter too high, and absorption near the edge was often only half the measured."}, "notes": ["Local fields would lower the index and the absorption most for light polarised perpendicular to its chains.", "The onsets share the error of HSE06's gap. In our tests on 80 compounds of Cu or Ag, HSE06 missed the measured gap by 0.35 eV on average, and was usually too narrow.", "Coordinates of k are in the reciprocal axes of the conventional cell.", "The remaining notes are on the crystal's structure and ground state.", "r²SCAN+rVV10 puts Cu's and Ag's filled d levels too high, so such a compound's gap is typically 0.6 to 1.1 eV too narrow, and can close."], "caution": "The crystal's structure or ground state is in some doubt; see the notes after the results.", "structure": {"cell": {"a": 7.902, "b": 9.107, "c": 7.817, "beta": 94.86}, "sites": [["Ag", "4e", 0.2255, 0.17, 0.4363], ["C", "4e", 0.113, 0.6475, 0.8945], ["C", "4e", 0.1241, 0.7007, 0.4013], ["C", "4e", 0.2561, 0.635, 0.5024], ["C", "4e", 0.2722, 0.029, 0.0125], ["C", "4e", 0.3535, 0.6234, 0.082], ["C", "4e", 0.3716, 0.7258, 0.5961], ["O", "4e", 0.1991, 0.1, 0.8861], ["O", "4e", 0.3522, 0.0856, 0.1397], ["N", "4e", 0.2273, 0.5605, 0.9817], ["H", "4e", 0.0129, 0.5945, 0.8133], ["H", "4e", 0.0305, 0.6346, 0.3267], ["H", "4e", 0.4411, 0.5511, 0.1552], ["H", "4e", 0.4743, 0.6802, 0.6804]], "relaxed_in": "r²SCAN+rVV10", "starting_structure": "a measured one from the Crystallography Open Database"}, "values": {"refractive_index_at_long_wavelengths": 1.89, "electronic_permittivity": 3.58, "refractive_index_at_589_nm": 1.96, "refractive_index_at_589_nm_by_polarisation": {"at 34° from c": 1.69, "along b": 2.07, "at 39° from a": 2.08}, "birefringence_at_long_wavelengths": 0.355, "birefringence_at_589_nm": 0.391, "abbe_number": 18, "onset_of_direct_absorption_at_1_per_μm_eV": 3.45, "onset_above_band_gap_eV": 0.06, "onset_of_direct_absorption_at_10_per_μm_eV": 3.64, "direct_absorption_at_589_nm_per_μm": 0, "efficiency_of_an_ideal_solar_cell_0.5_μm_thick_by_direct_absorption_percent": 1.5}, "ground_state": {"method": "r²SCAN+rVV10", "program": "dft", "energy_above_hull_meV_per_atom": 268, "magnetic_order": "none"}, "notes_on_the_results": {"notes": ["Every transition is moved up by 1.07 eV, which makes the least direct gap 3.42 eV, as in HSE06. The band gap in HSE06 is 3.40 eV, and without phonons nothing is absorbed between the two.", "The transition across r²SCAN+rVV10's least direct gap, at a point near k = (0, 0.33, 0), is forbidden or nearly so: its Kane energy 2|p|²/m is under 0.01 eV. The first transition at that point whose mean Kane energy is 1 eV or more lies 1.43 eV higher.", "Some polarisation reaches 1 per μm at 3.43 eV, and at 3.59 eV all of them do, a spread of 0.16 eV. The first polarisation lies at 28° from a and the last along b, 90° apart.", "Up to 10 eV, the mean ε₂, smoothed by 0.1 eV, has peaks of 1.7 at 3.9 eV, 3.4 at 5.1 eV, 4.0 at 6.6 eV and 3.0 at 7.8 eV.", "The remaining notes are on the crystal's structure and ground state.", "Its volume ends 8% smaller and its cell's a ends 8% shorter than in the measured structure from which it began. The calculation leaves out thermal and zero-point expansion."]}, "run_times": {"this_property": ["HSE06 single point with band energies (56 atoms, 3×3×3 k-mesh, bands at 8 k-points): 31 s on 32 vCPUs (AMD EPYC).", "r²SCAN+rVV10 single point with independent-particle optics (56 atoms, 36 k-points, 264 bands, k·p interpolation between the k-points): 39 s on 16 vCPUs (AMD EPYC).", "r²SCAN+rVV10 single point with independent-particle optics (56 atoms, 36 k-points, 1 k-point for the optics, 73 empty bands): 26 s on 16 vCPUs (AMD EPYC).", "Together these used 34 vCPU-minutes."]}}